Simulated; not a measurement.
{"material": "amorphous Ti₀.₉Y₀.₁O₁.₁₉N₀.₅₁ on SiGe₃", "family": "amorphous insulators on silicon, germanium and other cubic channels", "design": {"channel": "SiGe3", "host": "Ti", "guest": "Y", "share": 0.1, "nitrogen": 0.3}, "what": "one periodic stack of amorphous Ti₀.₉Y₀.₁O₁.₁₉N₀.₅₁ and SiGe₃(001), with two interfaces", "formula": "Ti44Y5Ge64N29O68Si24", "method": "A stack is periodic, with two abrupt interfaces on SiGe₃(001), and has no native oxide, interlayer, hydrogen or fixed charge. The insulator has just enough extra anions to take the electrons of the faces' cut bonds. The channel is an unstrained, ordered cell of eight atoms, and not a random alloy. The insulator was melted and quenched between the faces by the learned potential PET-MAD, with every mass set to 25 u, under restraints that keep the channel whole, its back bonds free of anions, the anions apart and the film unpolarised. Then r²SCAN relaxed it for up to about eight steps at one k-point, with the channel's inner planes held, and lined up the two sides by the potentials at their atoms. The insulator's edges are medians over 6 cells of the glass alone, which PET-MAD quenched and r²SCAN relaxed. They are from PBE0 with 1/ε∞ of exact exchange, in one snapshot of PET-MAD's zero-point and 300 K vibrations. The channel's edges are HSE06's at r²SCAN's lattice, with the valence edge raised as spin–orbit coupling raises r²SCAN's. The code is our DFT code, but for the channel's lattice and spin–orbit shift and the glass's ε∞, which are VASP's.", "check_against_measurements": {"summary": "This method failed its check, against internal photoemission from one group on 12 channels and photoemission from seven groups on silicon. Between channels, a change in the insulator's conduction edge over the channel's valence edge was 0.68 eV off (root mean square), where 0.5 was allowed and predicting no change gives 0.70. A change of insulator was 0.69 eV off for electrons, against 0.64, and 0.87 for holes, against 0.92. Without silica, both were about twice as far off as predicting no change. Against internal photoemission, the conduction edges of insulators other than silica lay 0.5 eV too low on silicon, on average, and 0.5 eV too high on germanium. Barriers for holes were 0.7 eV too high on average, and Al₂O₃'s and HfO₂'s on silicon 0.9 to 2.3 eV too high. Nine of the alloy channels weren't compared, SiGe among them. The channel's gap, which the barrier for electrons subtracts, is unchecked, as are the density, the permittivity and the bonds.", "properties": {}}, "caveats": ["The potential feels no long-range field, and it sets where the ions near the interface end up, and so the interface's dipole. Melting eight pairs again in r²SCAN moved their mean barriers by up to 0.7 eV, and the standard errors leave that out.", "A stack has a gap if r²SCAN gives it over 0.3 eV at its one k-point. The others are averaged in, and the mean is unsound if they are the majority.", "By our own rule, a cell is partly crystallised if its cations' strongest Bragg peak is over half a perfect crystal's. Glassy ones have 0.15 to 0.4 of it, and some lie between.", "The hybrid's gaps of these glasses can miss those of real films by about 2 eV either way. Silica's is 9.9 eV against a measured 8.9 (Afanas'ev and Stesmans, 2000)."], "this_stack": {"electron_barrier_ev": 0.289, "hole_barrier_ev": 2.022, "r2scan_gap_at_one_k_point_ev": 0.434}, "mean_of_all_stacks": {"electron_barrier_ev": 0.331, "hole_barrier_ev": 1.98, "percent_with_a_gap": 70.0}, "partly_crystallised": false, "strongest_bragg_peak_of_the_cations": 0.298, "mean_atom_of_the_channel_faces": {"bonds_to_insulator_anions": 1.938, "bonds_to_insulator_cations": 0.0, "bonds_along_the_face": 0.0, "share_with_under_four_bonds": 0.125}, "largest_force_left_ev_angstrom": 0.133, "quench_ps": 13.8, "structure_from_learned_potential": {"lattice_angstrom": [[11.229, 0.0, 0.0], [0.0, 11.229, 0.0], [0.0, 0.0, 30.953]], "sites_fractional": [["Ge", 0.0482, 0.028, 0.4449], ["Ge", 0.2461, 0.2501, 0.4404], ["Ge", 0.9742, 0.4765, 0.4589], ["Ge", 0.2461, 0.7534, 0.448], ["Ge", 0.5197, 0.0474, 0.4558], ["Ge", 0.7841, 0.248, 0.4605], ["Ge", 0.4673, 0.4243, 0.465], ["Ge", 0.7351, 0.7793, 0.4557], ["Ge", 0.3804, 0.1272, 0.4014], ["Ge", 0.3829, 0.6068, 0.417], ["Ge", 0.8826, 0.1239, 0.4058], ["Ge", 0.8657, 0.6288, 0.414], ["Si", 0.1188, 0.3897, 0.406], ["Si", 0.1388, 0.88, 0.4009], ["Si", 0.6369, 0.3705, 0.4145], ["Si", 0.6168, 0.8943, 0.4078], ["Si", 0.2572, 0.002, 0.3589], ["Si", 0.2515, 0.5053, 0.3645], ["Si", 0.7504, 0.0017, 0.3633], ["Si", 0.7455, 0.5021, 0.3667], ["Ge", 0.0024, 0.2565, 0.3621], ["Ge", 0.9978, 0.7488, 0.365], ["Ge", 0.5127, 0.2591, 0.3633], ["Ge", 0.4974, 0.7492, 0.367], ["Ge", 0.1264, 0.1236, 0.3174], ["Ge", 0.3736, 0.3764, 0.3174], ["Ge", 0.1264, 0.6236, 0.3174], ["Ge", 0.3736, 0.8764, 0.3174], ["Ge", 0.6264, 0.1236, 0.3174], ["Ge", 0.8736, 0.3764, 0.3174], ["Ge", 0.6264, 0.6236, 0.3174], ["Ge", 0.8736, 0.8764, 0.3174], ["Ge", 0.0014, 0.9986, 0.2711], ["Ge", 0.2486, 0.2514, 0.2711], ["Ge", 0.0014, 0.4986, 0.2711], ["Ge", 0.2486, 0.7514, 0.2711], ["Ge", 0.5014, 0.9986, 0.2711], ["Ge", 0.7486, 0.2514, 0.2711], ["Ge", 0.5014, 0.4986, 0.2711], ["Ge", 0.7486, 0.7514, 0.2711], ["Ge", 0.3736, 0.1236, 0.2257], ["Ge", 0.3736, 0.6236, 0.2257], ["Ge", 0.8736, 0.1236, 0.2257], ["Ge", 0.8736, 0.6236, 0.2257], ["Si", 0.1264, 0.3764, 0.2257], ["Si", 0.1264, 0.8764, 0.2257], ["Si", 0.6264, 0.3764, 0.2257], ["Si", 0.6264, 0.8764, 0.2257], ["Si", 0.2486, 0.9986, 0.1814], ["Si", 0.2486, 0.4986, 0.1814], ["Si", 0.7486, 0.9986, 0.1814], ["Si", 0.7486, 0.4986, 0.1814], ["Ge", 0.0014, 0.2514, 0.1814], ["Ge", 0.0014, 0.7514, 0.1814], ["Ge", 0.5014, 0.2514, 0.1814], ["Ge", 0.5014, 0.7514, 0.1814], ["Ge", 0.1264, 0.1236, 0.136], ["Ge", 0.3736, 0.3764, 0.136], ["Ge", 0.1264, 0.6236, 0.136], ["Ge", 0.3736, 0.8764, 0.136], ["Ge", 0.6264, 0.1236, 0.136], ["Ge", 0.8736, 0.3764, 0.136], ["Ge", 0.6264, 0.6236, 0.136], ["Ge", 0.8736, 0.8764, 0.136], ["Ge", 0.0018, 0.0028, 0.0901], ["Ge", 0.2473, 0.2504, 0.0878], ["Ge", 0.0059, 0.5021, 0.0874], ["Ge", 0.2461, 0.7516, 0.0881], ["Ge", 0.5068, 0.9951, 0.0904], ["Ge", 0.7504, 0.2473, 0.0888], ["Ge", 0.5098, 0.4917, 0.0893], ["Ge", 0.7513, 0.7479, 0.0879], ["Ge", 0.3738, 0.1115, 0.0472], ["Ge", 0.3827, 0.6202, 0.0477], ["Ge", 0.8824, 0.128, 0.0436], ["Ge", 0.8828, 0.6297, 0.0406], ["Si", 0.1338, 0.3838, 0.0406], ["Si", 0.124, 0.8886, 0.0434], ["Si", 0.6321, 0.3665, 0.0411], ["Si", 0.6338, 0.8798, 0.0436], ["Si", 0.2766, 0.9762, 0.9984], ["Si", 0.294, 0.4786, 0.9992], ["Si", 0.7688, 0.9935, 0.9997], ["Si", 0.7794, 0.4763, 0.0007], ["Ge", 0.995, 0.2675, 0.9938], ["Ge", 0.9815, 0.7942, 0.9942], ["Ge", 0.482, 0.2437, 0.999], ["Ge", 0.4866, 0.7666, 0.0018], ["O", 0.4221, 0.743, 0.7317], ["N", 0.655, 0.7835, 0.7699], ["O", 0.4242, 0.5003, 0.7242], ["Ti", 0.6752, 0.6779, 0.5489], ["O", 0.2135, 0.3476, 0.7966], ["Ti", 0.5907, 0.4459, 0.5733], ["O", 0.3808, 0.8544, 0.5824], ["Ti", 0.7923, 0.5175, 0.6658], ["O", 0.2586, 0.9656, 0.869], ["O", 0.212, 0.0076, 0.547], ["Ti", 0.0029, 0.251, 0.6783], ["O", 0.4956, 0.4434, 0.5215], ["Ti", 0.1578, 0.1374, 0.5883], ["O", 0.6376, 0.1539, 0.4775], ["O", 0.2299, 0.9026, 0.7846], ["N", 0.7249, 0.5078, 0.7252], ["O", 0.5895, 0.5715, 0.7916], ["Ti", 0.4849, 0.7604, 0.6102], ["O", 0.3777, 0.3641, 0.992], ["O", 0.339, 0.6488, 0.8108], ["O", 0.9913, 0.8108, 0.6534], ["N", 0.5366, 0.8697, 0.655], ["O", 0.1031, 0.566, 0.8431], ["N", 0.0901, 0.7548, 0.9515], ["Ti", 0.0586, 0.7231, 0.8881], ["Ti", 0.2522, 0.7293, 0.9514], ["Ti", 0.1676, 0.9044, 0.6773], ["Ti", 0.6275, 0.1206, 0.9133], ["Ti", 0.4551, 0.895, 0.7057], ["Ti", 0.819, 0.8898, 0.9089], ["O", 0.7168, 0.7628, 0.899], ["O", 0.1749, 0.4957, 0.5822], ["Ti", 0.3802, 0.0111, 0.56], ["Y", 0.3086, 0.3696, 0.5464], ["N", 0.9432, 0.1018, 0.677], ["Y", 0.7963, 0.1616, 0.8314], ["N", 0.9762, 0.122, 0.5781], ["Ti", 0.156, 0.6099, 0.5307], ["Ti", 0.7901, 0.3497, 0.7487], ["O", 0.1055, 0.7309, 0.5768], ["N", 0.4758, 0.0265, 0.5118], ["N", 0.4762, 0.1745, 0.9454], ["N", 0.7589, 0.0339, 0.8903], ["N", 0.8873, 0.9789, 0.7959], ["N", 0.3279, 0.1752, 0.5855], ["O", 0.7311, 0.5054, 0.8789], ["Y", 0.0771, 0.756, 0.7609], ["O", 0.4915, 0.3617, 0.8081], ["O", 0.108, 0.1051, 0.7749], ["N", 0.0165, 0.9569, 0.4963], ["Ti", 0.6523, 0.965, 0.6216], ["Ti", 0.5525, 0.4425, 0.7513], ["N", 0.3041, 0.9768, 0.7021], ["Ti", 0.258, 0.0401, 0.7579], ["Ti", 0.8467, 0.8105, 0.6831], ["Ti", 0.8829, 0.5121, 0.5503], ["N", 0.3504, 0.8485, 0.9839], ["O", 0.6956, 0.4498, 0.6299], ["O", 0.5212, 0.0597, 0.5923], ["O", 0.7292, 0.0268, 0.5658], ["Ti", 0.4926, 0.7178, 0.7851], ["O", 0.5294, 0.7002, 0.9521], ["Ti", 0.6459, 0.6267, 0.9172], ["Ti", 0.3096, 0.6174, 0.6949], ["O", 0.8043, 0.9232, 0.6369], ["Ti", 0.9601, 0.0133, 0.6231], ["O", 0.7773, 0.6863, 0.657], ["O", 0.9423, 0.6282, 0.8971], ["N", 0.1948, 0.7675, 0.5015], ["O", 0.062, 0.9287, 0.7227], ["O", 0.1321, 0.2615, 0.541], ["Ti", 0.3578, 0.562, 0.8954], ["Ti", 0.0719, 0.4546, 0.7228], ["O", 0.1454, 0.1431, 0.4638], ["O", 0.986, 0.4239, 0.7772], ["N", 0.4515, 0.8571, 0.8182], ["O", 0.5455, 0.6123, 0.5824], ["N", 0.2862, 0.5572, 0.9527], ["N", 0.1304, 0.0056, 0.6292], ["Ti", 0.4893, 0.019, 0.8175], ["O", 0.9919, 0.214, 0.8396], ["Ti", 0.9707, 0.2546, 0.5387], ["Ti", 0.4668, 0.2254, 0.6138], ["N", 0.2739, 0.718, 0.8916], ["O", 0.5413, 0.0101, 0.7338], ["Ti", 0.3464, 0.2827, 0.8226], ["O", 0.7144, 0.5502, 0.9632], ["Ti", 0.9398, 0.0458, 0.7398], ["O", 0.448, 0.2107, 0.6731], ["N", 0.7209, 0.5053, 0.5421], ["O", 0.1139, 0.2976, 0.7221], ["Ti", 0.6164, 0.1183, 0.5404], ["Ti", 0.3588, 0.1021, 0.9113], ["Ti", 0.9593, 0.7338, 0.6002], ["O", 0.7852, 0.8919, 0.4924], ["O", 0.1097, 0.7946, 0.8318], ["O", 0.5183, 0.542, 0.8872], ["O", 0.1677, 0.5095, 0.6732], ["N", 0.7539, 0.3669, 0.8092], ["N", 0.3569, 0.309, 0.4768], ["O", 0.1066, 0.2828, 0.6321], ["O", 0.8928, 0.7217, 0.732], ["O", 0.2495, 0.0558, 0.9553], ["Ti", 0.1106, 0.8808, 0.537], ["Ti", 0.5747, 0.1574, 0.7028], ["O", 0.8466, 0.1506, 0.5078], ["Ti", 0.2244, 0.5233, 0.8117], ["O", 0.3101, 0.447, 0.859], ["O", 0.308, 0.2169, 0.875], ["O", 0.9424, 0.3746, 0.5786], ["N", 0.6365, 0.2903, 0.734], ["Ti", 0.0774, 0.4507, 0.6237], ["N", 0.9351, 0.4134, 0.6855], ["O", 0.1992, 0.7463, 0.6975], ["O", 0.9518, 0.8908, 0.5711], ["O", 0.4988, 0.0482, 0.8775], ["O", 0.6274, 0.8168, 0.582], ["N", 0.8585, 0.8938, 0.9719], ["O", 0.6491, 0.0483, 0.8047], ["O", 0.1636, 0.5741, 0.7545], ["O", 0.7992, 0.9512, 0.7198], ["O", 0.9703, 0.877, 0.8865], ["O", 0.6591, 0.1037, 0.6579], ["Ti", 0.7342, 0.9301, 0.7739], ["O", 0.878, 0.381, 0.985], ["O", 0.2649, 0.5285, 0.5049], ["O", 0.6561, 0.2578, 0.8792], ["O", 0.6395, 0.7031, 0.4925], ["O", 0.8538, 0.6395, 0.8081], ["O", 0.4411, 0.3835, 0.603], ["N", 0.3698, 0.1254, 0.7933], ["Ti", 0.7515, 0.645, 0.7656], ["Ti", 0.0398, 0.2622, 0.7859], ["Ti", 0.6343, 0.4047, 0.8489], ["O", 0.9515, 0.5667, 0.6153], ["Y", 0.0676, 0.9945, 0.8393], ["O", 0.841, 0.6882, 0.5601], ["N", 0.0078, 0.559, 0.5088], ["O", 0.6838, 0.0796, 0.9708], ["N", 0.8902, 0.3585, 0.4881], ["Ti", 0.2898, 0.8261, 0.8414], ["N", 0.898, 0.2093, 0.7551], ["Ti", 0.8717, 0.9892, 0.5268], ["O", 0.6041, 0.2604, 0.569], ["O", 0.3837, 0.6586, 0.6487], ["Y", 0.9084, 0.4962, 0.8457]]}, "structure_after_r2scan": {"lattice_angstrom": [[11.229, 0.0, 0.0], [0.0, 11.229, 0.0], [0.0, 0.0, 30.953]], "sites_fractional": [["Ge", 0.0467, 0.0231, 0.4443], ["Ge", 0.2425, 0.2459, 0.4386], ["Ge", 0.9666, 0.4654, 0.4587], ["Ge", 0.2396, 0.7428, 0.4461], ["Ge", 0.5136, 0.0394, 0.4523], ["Ge", 0.7762, 0.236, 0.4576], ["Ge", 0.4648, 0.4157, 0.4629], ["Ge", 0.7301, 0.7695, 0.4544], ["Ge", 0.3753, 0.124, 0.3998], ["Ge", 0.3805, 0.5978, 0.4166], ["Ge", 0.8803, 0.1156, 0.4057], ["Ge", 0.8619, 0.6213, 0.4145], ["Si", 0.1152, 0.3867, 0.4067], ["Si", 0.1365, 0.8768, 0.4004], ["Si", 0.6349, 0.365, 0.4143], ["Si", 0.6152, 0.8875, 0.407], ["Si", 0.254, 0.9984, 0.358], ["Si", 0.2468, 0.5017, 0.3638], ["Si", 0.7482, 0.9975, 0.3623], ["Si", 0.7424, 0.4991, 0.3658], ["Ge", 0.9997, 0.2531, 0.3623], ["Ge", 0.9952, 0.7442, 0.3649], ["Ge", 0.5105, 0.2561, 0.3626], ["Ge", 0.4936, 0.7456, 0.3662], ["Ge", 0.1264, 0.1236, 0.3174], ["Ge", 0.3736, 0.3764, 0.3174], ["Ge", 0.1264, 0.6236, 0.3174], ["Ge", 0.3736, 0.8764, 0.3174], ["Ge", 0.6264, 0.1236, 0.3174], ["Ge", 0.8736, 0.3764, 0.3174], ["Ge", 0.6264, 0.6236, 0.3174], ["Ge", 0.8736, 0.8764, 0.3174], ["Ge", 0.0014, 0.9986, 0.2711], ["Ge", 0.2486, 0.2514, 0.2711], ["Ge", 0.0014, 0.4986, 0.2711], ["Ge", 0.2486, 0.7514, 0.2711], ["Ge", 0.5014, 0.9986, 0.2711], ["Ge", 0.7486, 0.2514, 0.2711], ["Ge", 0.5014, 0.4986, 0.2711], ["Ge", 0.7486, 0.7514, 0.2711], ["Ge", 0.3736, 0.1236, 0.2257], ["Ge", 0.3736, 0.6236, 0.2257], ["Ge", 0.8736, 0.1236, 0.2257], ["Ge", 0.8736, 0.6236, 0.2257], ["Si", 0.1264, 0.3764, 0.2257], ["Si", 0.1264, 0.8764, 0.2257], ["Si", 0.6264, 0.3764, 0.2257], ["Si", 0.6264, 0.8764, 0.2257], ["Si", 0.2486, 0.9986, 0.1814], ["Si", 0.2486, 0.4986, 0.1814], ["Si", 0.7486, 0.9986, 0.1814], ["Si", 0.7486, 0.4986, 0.1814], ["Ge", 0.0014, 0.2514, 0.1814], ["Ge", 0.0014, 0.7514, 0.1814], ["Ge", 0.5014, 0.2514, 0.1814], ["Ge", 0.5014, 0.7514, 0.1814], ["Ge", 0.1264, 0.1236, 0.136], ["Ge", 0.3736, 0.3764, 0.136], ["Ge", 0.1264, 0.6236, 0.136], ["Ge", 0.3736, 0.8764, 0.136], ["Ge", 0.6264, 0.1236, 0.136], ["Ge", 0.8736, 0.3764, 0.136], ["Ge", 0.6264, 0.6236, 0.136], ["Ge", 0.8736, 0.8764, 0.136], ["Ge", 0.0029, 0.0014, 0.0911], ["Ge", 0.2473, 0.2504, 0.0886], ["Ge", 0.0001, 0.5058, 0.0876], ["Ge", 0.2427, 0.7541, 0.0882], ["Ge", 0.5036, 0.9978, 0.0908], ["Ge", 0.7458, 0.2523, 0.0898], ["Ge", 0.5055, 0.4953, 0.0899], ["Ge", 0.7486, 0.7485, 0.0883], ["Ge", 0.3719, 0.1136, 0.0461], ["Ge", 0.3778, 0.6236, 0.0472], ["Ge", 0.8697, 0.1168, 0.0462], ["Ge", 0.8763, 0.631, 0.0394], ["Si", 0.1401, 0.3921, 0.0421], ["Si", 0.1207, 0.8888, 0.0423], ["Si", 0.6273, 0.3717, 0.042], ["Si", 0.6266, 0.8779, 0.0444], ["Si", 0.2731, 0.9768, 0.9981], ["Si", 0.2939, 0.4871, 0.9966], ["Si", 0.7579, 0.9869, 0.9999], ["Si", 0.7708, 0.4789, 0.001], ["Ge", 0.9747, 0.2842, 0.0147], ["Ge", 0.9756, 0.7932, 0.9944], ["Ge", 0.4799, 0.2523, 0.0007], ["Ge", 0.48, 0.7684, 0.001], ["O", 0.4153, 0.7325, 0.7321], ["N", 0.6441, 0.7744, 0.7687], ["O", 0.418, 0.4878, 0.7222], ["Ti", 0.6659, 0.6659, 0.5474], ["O", 0.2041, 0.3319, 0.7957], ["Ti", 0.584, 0.4327, 0.5709], ["O", 0.3737, 0.8382, 0.5779], ["Ti", 0.7823, 0.5068, 0.6651], ["O", 0.2366, 0.9676, 0.8614], ["O", 0.2108, 0.996, 0.5439], ["Ti", 0.995, 0.2376, 0.6761], ["O", 0.4903, 0.4369, 0.5197], ["Ti", 0.1545, 0.1225, 0.5845], ["O", 0.6239, 0.1511, 0.4724], ["O", 0.2301, 0.8706, 0.7782], ["N", 0.7142, 0.4971, 0.7239], ["O", 0.582, 0.5615, 0.7899], ["Ti", 0.4747, 0.7468, 0.6082], ["O", 0.3744, 0.3703, 0.9916], ["O", 0.3334, 0.6322, 0.813], ["O", 0.985, 0.7968, 0.6527], ["N", 0.5237, 0.8577, 0.6529], ["O", 0.0907, 0.5654, 0.8351], ["N", 0.0797, 0.7517, 0.9505], ["Ti", 0.0491, 0.7173, 0.8873], ["Ti", 0.2432, 0.7319, 0.9495], ["Ti", 0.1594, 0.8929, 0.6765], ["Ti", 0.6255, 0.1172, 0.9134], ["Ti", 0.4507, 0.8831, 0.7049], ["Ti", 0.8062, 0.8841, 0.9098], ["O", 0.7098, 0.7554, 0.8975], ["O", 0.1703, 0.484, 0.5805], ["Ti", 0.3812, 0.9968, 0.557], ["Y", 0.303, 0.3583, 0.5438], ["N", 0.9345, 0.0887, 0.6762], ["Y", 0.7769, 0.1547, 0.8274], ["N", 0.9629, 0.109, 0.5763], ["Ti", 0.1476, 0.5978, 0.5295], ["Ti", 0.7844, 0.3395, 0.7461], ["O", 0.0998, 0.7212, 0.5753], ["N", 0.4789, 0.0153, 0.5094], ["N", 0.4777, 0.1881, 0.9462], ["N", 0.7536, 0.0311, 0.8894], ["N", 0.8604, 0.9747, 0.7939], ["N", 0.3216, 0.1607, 0.5836], ["O", 0.7205, 0.4976, 0.8765], ["Y", 0.0726, 0.7387, 0.7603], ["O", 0.4809, 0.352, 0.8048], ["O", 0.0937, 0.0859, 0.7752], ["N", 0.011, 0.9561, 0.4962], ["Ti", 0.6469, 0.9498, 0.6188], ["Ti", 0.5462, 0.4313, 0.7489], ["N", 0.2982, 0.966, 0.701], ["Ti", 0.2453, 0.0176, 0.7575], ["Ti", 0.8392, 0.7952, 0.6829], ["Ti", 0.8753, 0.5079, 0.5529], ["N", 0.3462, 0.8507, 0.981], ["O", 0.6892, 0.4383, 0.6284], ["O", 0.5173, 0.048, 0.5894], ["O", 0.7222, 0.006, 0.5651], ["Ti", 0.4813, 0.7074, 0.7858], ["O", 0.5294, 0.6992, 0.9525], ["Ti", 0.6349, 0.6216, 0.9161], ["Ti", 0.2986, 0.6024, 0.693], ["O", 0.7982, 0.9048, 0.6347], ["Ti", 0.9514, 0.0014, 0.6218], ["O", 0.7642, 0.6737, 0.657], ["O", 0.9439, 0.6098, 0.8967], ["N", 0.1798, 0.7554, 0.4987], ["O", 0.0549, 0.9152, 0.7223], ["O", 0.1227, 0.2491, 0.5408], ["Ti", 0.3447, 0.5651, 0.8902], ["Ti", 0.064, 0.4398, 0.7212], ["O", 0.1428, 0.1387, 0.4624], ["O", 0.9789, 0.4104, 0.7755], ["N", 0.4397, 0.8469, 0.8196], ["O", 0.5379, 0.5989, 0.5807], ["N", 0.2826, 0.5625, 0.9498], ["N", 0.1215, 0.9915, 0.6266], ["Ti", 0.4709, 0.0071, 0.8247], ["O", 0.9761, 0.1992, 0.838], ["Ti", 0.9597, 0.2456, 0.5379], ["Ti", 0.4626, 0.2105, 0.6108], ["N", 0.2517, 0.7197, 0.8896], ["O", 0.5531, 0.9943, 0.7294], ["Ti", 0.3414, 0.2633, 0.8176], ["O", 0.7099, 0.5392, 0.96], ["Ti", 0.9272, 0.0308, 0.7389], ["O", 0.4472, 0.1953, 0.6701], ["N", 0.7165, 0.4936, 0.5403], ["O", 0.1044, 0.283, 0.7204], ["Ti", 0.6221, 0.1087, 0.5358], ["Ti", 0.3626, 0.1121, 0.9154], ["Ti", 0.9545, 0.7271, 0.599], ["O", 0.7823, 0.8821, 0.4907], ["O", 0.0911, 0.7962, 0.8298], ["O", 0.5062, 0.5475, 0.8842], ["O", 0.1591, 0.4956, 0.6711], ["N", 0.7428, 0.3603, 0.8061], ["N", 0.3554, 0.3007, 0.4753], ["O", 0.0986, 0.2711, 0.6306], ["O", 0.8883, 0.7042, 0.7306], ["O", 0.2468, 0.0592, 0.9553], ["Ti", 0.105, 0.8716, 0.5354], ["Ti", 0.5758, 0.1435, 0.6987], ["O", 0.812, 0.1429, 0.511], ["Ti", 0.2167, 0.5089, 0.8097], ["O", 0.2896, 0.4425, 0.8603], ["O", 0.3194, 0.2137, 0.8724], ["O", 0.9365, 0.3646, 0.5779], ["N", 0.6334, 0.2775, 0.731], ["Ti", 0.0709, 0.4385, 0.6214], ["N", 0.926, 0.4008, 0.6844], ["O", 0.1938, 0.735, 0.6952], ["O", 0.9452, 0.8788, 0.5688], ["O", 0.4912, 0.0328, 0.8855], ["O", 0.6172, 0.8036, 0.5809], ["N", 0.8495, 0.8908, 0.9719], ["O", 0.6227, 0.0398, 0.8062], ["O", 0.1643, 0.5584, 0.7508], ["O", 0.7914, 0.9334, 0.7172], ["O", 0.9547, 0.8661, 0.8874], ["O", 0.6596, 0.0938, 0.6536], ["Ti", 0.7047, 0.9272, 0.769], ["O", 0.8716, 0.3775, 0.9868], ["O", 0.2544, 0.5175, 0.5025], ["O", 0.6444, 0.2507, 0.8758], ["O", 0.6329, 0.6933, 0.4909], ["O", 0.8413, 0.6292, 0.8073], ["O", 0.4363, 0.3689, 0.6001], ["N", 0.3602, 0.1063, 0.7909], ["Ti", 0.741, 0.6339, 0.7647], ["Ti", 0.0296, 0.2466, 0.7844], ["Ti", 0.6255, 0.3993, 0.8459], ["O", 0.9453, 0.5577, 0.6138], ["Y", 0.035, 0.9914, 0.8409], ["O", 0.8302, 0.6793, 0.5608], ["N", 0.9976, 0.5443, 0.5098], ["O", 0.6784, 0.0757, 0.9706], ["N", 0.8913, 0.3353, 0.4846], ["Ti", 0.2686, 0.8262, 0.8391], ["N", 0.8883, 0.1973, 0.7536], ["Ti", 0.8643, 0.981, 0.526], ["O", 0.5992, 0.2482, 0.5657], ["O", 0.3749, 0.6446, 0.6473], ["Y", 0.9004, 0.4863, 0.8442]]}, "definitions": "The barrier for holes is the channel's valence edge less the insulator's, and that for electrons is the insulator's conduction edge less the channel's. By our own rule, the glass's valence edge passes over one filled level for every 20 anions, which in oxides usually puts it 0.2 to 0.7 eV under the highest, and with nitrogen can put it further. Its conduction edge passes over up to as many empty levels that are spread over fewer than ten atoms.", "run_times": ["r²SCAN and HSE06 on the channel's crystal in our DFT code (8 atoms): 227 s on 16 vCPUs (AMD EPYC).", "melt, quench and vibrations of the glass with PET-MAD, 6 runs (108 atoms): 2,085 to 2,229 s each on 4 vCPUs (AMD EPYC).", "r²SCAN relaxation of the glass in our DFT code, 6 runs (108 atoms): 221 to 739 s each on 16 vCPUs (Intel Xeon).", "levels of the glass in our DFT code, once with HSE06 and twice with dielectric-dependent PBE0, 6 runs (108 atoms): 300 to 381 s each on 16 vCPUs (AMD EPYC, Intel Xeon).", "melt and quench of the insulator on the channel with PET-MAD, 10 runs (234 atoms): 623 to 1,504 s each on 16 vCPUs (AMD EPYC, Intel Xeon).", "r²SCAN relaxation of the stack in our DFT code, 10 runs (234 atoms): 295 to 646 s each on 16 vCPUs (Intel Xeon)."]}